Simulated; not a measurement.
{"formula": "BeBr2", "space_group": "Ibam", "property": "band gap under pressure", "method": {"name": "r²SCAN+rVV10, from cells of slightly less and more volume with the shape and atoms relaxed, at 0 K", "program": "dft", "known_error": "In our tests of r²SCAN on nine mostly stiff crystals without moments, the gap's dE/d ln V was on average 1.0 eV from the measured one and its dE/dP 7 meV per GPa, though a soft crystal's error per GPa can be many times that."}, "notes": ["Its molecules, chains or layers are only weakly bound to one another, so the modulus, and any slope per GPa, is rough.", "The remaining notes are on the crystal's structure and ground state.", "The gap of a halide in r²SCAN+rVV10 is typically 25 to 35% too narrow, by our tests."], "caution": "The crystal's structure or ground state is in some doubt; see the notes after the results.", "structure": {"cell": {"a": 5.492, "b": 10.362, "c": 5.52}, "sites": [["Be", "4a", 0, 0, 0.25], ["Br", "8j", 0.2185, 0.1162, 0]], "relaxed_in": "r²SCAN+rVV10", "starting_structure": "a measured one from the Crystallography Open Database"}, "values": {"gap_slope_with_pressure_meV_per_GPa": -268, "gap_slope_with_log_volume_eV": 2.87, "least_direct_gap_slope_with_log_volume_eV": 3.99, "hydrostatic_bulk_modulus_GPa": 10.7}, "ground_state": {"method": "r²SCAN+rVV10", "program": "dft", "energy_above_hull_meV_per_atom": 0, "band_gap_eV": 5.84, "magnetic_order": "none"}, "notes_on_the_results": {"notes": ["With 2% less and more volume (steps of 0.02 in ln V), and the shape and atoms relaxed, the pressure changes by +0.24 and −0.19 GPa, which is a bulk modulus of 10.7 GPa. Each 1% of volume changes a by 0.54%, b by 0.34% and c by 0.12%.", "The r²SCAN+rVV10 gap changes by −58 meV when squeezed and by +57 meV when stretched, so dE/d ln V is 2.87 eV and dE/dP is −268.0 meV per GPa.", "The least direct gap changes by −81 meV when squeezed and by +79 meV when stretched, so its dE/d ln V is 3.99 eV and its dE/dP is −372.1 meV per GPa.", "The remaining notes are on the crystal's structure and ground state.", "Learned potentials relaxed some other structures of this formula and put them higher, and DFT didn't calculate them, so one may still be lower."]}, "run_times": {"this_property": ["r²SCAN+rVV10 relaxation in a fixed cell, 6 runs (6 atoms, 245 k-points): from 5 s (1 step) to 7 s (2 steps) on 16 vCPUs (AMD EPYC), summing to 37 s.", "r²SCAN+rVV10 single point with band energies, 3 runs (6 atoms, 72 k-points, bands at 32 k-points): 5 to 7 s each on 4 vCPUs (AMD EPYC), summing to 18 s.", "Together these used 11 vCPU-minutes."]}}